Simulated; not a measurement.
{"formula": "LaAg4In", "space_group": "F-43m", "property": "orbital make-up of the electronic states", "method": {"name": "r²SCAN, with Löwdin's projections of the states", "program": "our DFT code", "known_error": "In our tests on 61 crystals, our DFT code and VASP agreed within 0.05 eV on a centre and 1 point on a share nine times in ten, but another choice of orbitals often changes a share by 10 to 60% of itself, and typically moves a centre by 0.1 eV, or by 0.3 for an early metal's d and 0.7 for a metal's p."}, "notes": ["Our DFT code projects the states on free atoms' orbitals, made orthogonal by Löwdin's method, and our own script averages over energy, so counts and shares are approximate.", "A shell's centre is the mean energy of the middle 80% of its filled states, over all its element's atoms, and its marks are the means around their 10% and 90% points. Its count includes its share of the bonds, so a formally empty shell has one too.", "Energies are from the valence-band top, and states are counted down to −12 eV, or −17 for La 5d, In 5s and In 5p. A shell may have gaps between its marks, so its centre is a mean and needn't be a level. Weight in a distant band can pull a mark far out, and the centre too.", "The shares of the highest filled and the lowest empty state are means over any states that are degenerate with them. Those within 0.3 eV can differ, since a flatter band nearby can outweigh that state.", "The rest of the states lies in shells that aren't named, such as most elements' outer s, or in no orbital, as between the atoms. Most metals' empty p shells aren't projected on, so their neighbours' counts and shares take in part of that weight.", "The d shell of La is wide enough to take in part of the neighbours' states, so its weight in the filled states can be too high.", "The f shell of La is empty in the free atom, so its count is mixed in from other states, and its weight in the filled states depends much on the projection.", "r²SCAN puts the empty f levels of La too low, so their share of the lowest empty states can be too high.", "These states are calculated without spin–orbit coupling, which would split In 5p.", "The remaining notes are on the crystal's structure and ground state.", "In an intermetallic compound, boride, carbide or silicide of a transition metal, the gap in r²SCAN can be too wide as well as too narrow."], "values": {"filled_shells": {"La 5d": {"electrons_per_atom": 2.3, "centre_eV": -2.67, "lower_mark_eV": -6.0, "upper_mark_eV": -0.4}, "La 4f": {"electrons_per_atom": 0.2, "centre_eV": -1.7, "lower_mark_eV": -5.3, "upper_mark_eV": -0.2}, "Ag 4d": {"electrons_per_atom": 9.8, "centre_eV": -4.97, "lower_mark_eV": -6.1, "upper_mark_eV": -3.8}, "In 5s": {"electrons_per_atom": 1.3, "centre_eV": -5.39, "lower_mark_eV": -7.0, "upper_mark_eV": -2.4}, "In 5p": {"electrons_per_atom": 2.6, "centre_eV": -1.96, "lower_mark_eV": -5.3, "upper_mark_eV": -0.3}}, "shares_within_0.3_eV_of_the_valence_band_top_percent": {"In 5p": 39, "La 5d": 25, "Ag 4d": 7, "La 4f": 5, "In 5s": 1, "the rest": 22}, "shares_within_0.3_eV_of_the_conduction_band_bottom_percent": {"La 5d": 64, "Ag 4d": 6, "In 5s": 4, "La 4f": 3, "In 5p": 2, "the rest": 20}, "shares_of_the_highest_filled_state_percent": {"In 5p": 37, "La 5d": 17, "La 4f": 9, "Ag 4d": 3, "In 5s": 3, "the rest": 31}, "shares_of_the_lowest_empty_state_percent": {"La 5d": 87, "Ag 4d": 2, "the rest": 12}}, "structure": {"cell": {"a": 7.979}, "sites": [["La", "4a", 0, 0, 0], ["Ag", "16e", 0.6245, 0.6245, 0.6245], ["In", "4c", 0.25, 0.25, 0.25]], "relaxed_in": "r²SCAN", "starting_structure": "a calculated one from the Alexandria database"}, "ground_state": {"method": "r²SCAN", "program": "our DFT code", "energy_above_hull_meV_per_atom": 0, "magnetic_order": "none"}, "run_times": {"this_property": ["Our DFT code, r²SCAN single point with density of states (6 atoms, 7×7×7 k-mesh, 12×12×12 k-mesh for the density of states): 26 s on 4 vCPUs (AMD EPYC)."]}}